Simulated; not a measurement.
{"material": "amorphous Ta₀.₇Ti₀.₃O₂.₃₅ on 4H-SiC", "family": "amorphous insulators on GaN and silicon carbide", "design": {"channel": "4H-SiC", "host": "Ta", "guest": "Ti", "share": 0.3, "nitrogen": 0}, "what": "one periodic stack of amorphous Ta₀.₇Ti₀.₃O₂.₃₅ and 4H-SiC(0001), with two interfaces", "formula": "Ta20Ti8C120H24O78Si120", "method": "Quenched from the melt with the learned potential PET-MAD, and partly relaxed in r²SCAN with the channel's inner planes held. The barriers use this stack's line-up, HSE06 edges for the channel, and dielectric-dependent PBE0 edges for the vibrating glass. The channel is two mirrored halves, whose backs are capped with hydrogen and face each other across a gap.", "check_against_measurements": {"summary": "Barriers for holes were compared with 18 photoemission values from three groups, mostly of simple oxides on GaN. A change of insulator within one group's values was 0.63 eV off, against 1.03 eV for predicting no change, but among the metal oxides alone it was hardly better than predicting no change. Barriers for electrons failed the same check (1.6 eV off, no better than no change), and oxynitrides, the interface's own dipole and the other properties are unchecked.", "properties": {"barrier for holes": {"bar": "missed, with an error in a change of 0.63 eV, where 0.5 was allowed and predicting no change gives 1.03", "least_change_taken_as_resolved": "0.65 eV"}}, "failed": {"barrier for electrons": "an error in a change of 1.63 eV, against a bar of 0.50 and 1.60 for predicting no change"}}, "known_limit": "Against 12 measured cases on GaN and SiC, ten of this method's conduction edges were within about 0.8 eV, as often high as low. MgO's was about 3 eV too low, and that of an oxide of Al and Ti 1.5 eV too high. So a change in the barrier for electrons between insulators was no better than predicting none.", "caveats": ["By our own rule, a cell is partly crystallised if its cations' strongest Bragg peak is over half a perfect crystal's. Glassy ones have 0.15 to 0.4 of it, and some lie between.", "The hybrid's gaps of these glasses can miss those of real films by about 2 eV either way. Silica's is 9.9 eV against a measured 8.9 (Afanas'ev and Stesmans, 2000), and MgO's barriers on GaN are 2.3 eV for holes and 0.1 for electrons, against a measured 1.2 and 2.8 (Supardan and colleagues, 2019)."], "quench_ps": 13.8, "partly_crystallised": false, "strongest_bragg_peak_of_the_cations": 0.387, "barriers_ev": {"electrons": -0.337, "holes": 2.389}, "r2scan_gap_at_one_k_point_ev": 1.752, "largest_force_left_ev_angstrom": 0.324, "structure_from_learned_potential": {"lattice_angstrom": [[9.228, 5.328, 0.0], [-9.228, 5.328, 0.0], [0.0, 0.0, 44.805]], "sites_fractional": [["Si", 0.999, 0.5094, 0.6134], ["Si", 0.166, 0.8362, 0.6101], ["Si", 0.0009, 0.0047, 0.6121], ["Si", 0.1698, 0.3442, 0.6136], ["Si", 0.3316, 0.6733, 0.61], ["Si", 0.3383, 0.1661, 0.6145], ["Si", 0.4948, 0.5079, 0.6134], ["Si", 0.6687, 0.8389, 0.6111], ["Si", 0.4998, 0.0027, 0.6102], ["Si", 0.6684, 0.3406, 0.6124], ["Si", 0.8308, 0.6697, 0.6093], ["Si", 0.8341, 0.1749, 0.6149], ["C", 0.1641, 0.6693, 0.5966], ["C", 0.3333, 0.0026, 0.5968], ["C", 0.1704, 0.1724, 0.6007], ["C", 0.332, 0.5054, 0.5969], ["C", 0.5023, 0.8372, 0.5972], ["C", 0.4994, 0.3389, 0.5999], ["C", 0.664, 0.6698, 0.5974], ["C", 0.8353, 0.0084, 0.5986], ["C", 0.6684, 0.1728, 0.5985], ["C", 0.833, 0.5042, 0.5972], ["C", 0.9985, 0.8377, 0.5971], ["C", 1.0, 0.3397, 0.5998], ["Si", 0.1657, 0.6663, 0.5552], ["Si", 0.3333, 0.0008, 0.5553], ["Si", 0.1678, 0.168, 0.5568], ["Si", 0.3329, 0.5004, 0.5555], ["Si", 0.5005, 0.8337, 0.5552], ["Si", 0.4995, 0.3342, 0.5566], ["Si", 0.6655, 0.6667, 0.5553], ["Si", 0.8338, 0.0021, 0.556], ["Si", 0.6676, 0.1682, 0.556], ["Si", 0.8334, 0.5004, 0.5553], ["Si", 0.9997, 0.8342, 0.5551], ["Si", 0.9999, 0.3345, 0.5567], ["C", 0.1667, 0.5, 0.5415], ["C", 0.3333, 0.8333, 0.5415], ["C", 0.1667, 1.0, 0.5415], ["C", 0.3333, 0.3333, 0.5415], ["C", 0.5, 0.6667, 0.5415], ["C", 0.5, 0.1667, 0.5415], ["C", 0.6667, 0.5, 0.5415], ["C", 0.8333, 0.8333, 0.5415], ["C", 0.6667, 1.0, 0.5415], ["C", 0.8333, 0.3333, 0.5415], ["C", 0.0, 0.6667, 0.5415], ["C", 0.0, 0.1667, 0.5415], ["Si", 0.1667, 0.5, 0.4992], ["Si", 0.3333, 0.8333, 0.4992], ["Si", 0.1667, 1.0, 0.4992], ["Si", 0.3333, 0.3333, 0.4992], ["Si", 0.5, 0.6667, 0.4992], ["Si", 0.5, 0.1667, 0.4992], ["Si", 0.6667, 0.5, 0.4992], ["Si", 0.8333, 0.8333, 0.4992], ["Si", 0.6667, 1.0, 0.4992], ["Si", 0.8333, 0.3333, 0.4992], ["Si", 0.0, 0.6667, 0.4992], ["Si", 0.0, 0.1667, 0.4992], ["C", 0.1667, 0.6667, 0.4852], ["C", 0.3333, 0.0, 0.4852], ["C", 0.1667, 0.1667, 0.4852], ["C", 0.3333, 0.5, 0.4852], ["C", 0.5, 0.8333, 0.4852], ["C", 0.5, 0.3333, 0.4852], ["C", 0.6667, 0.6667, 0.4852], ["C", 0.8333, 0.0, 0.4852], ["C", 0.6667, 0.1667, 0.4852], ["C", 0.8333, 0.5, 0.4852], ["C", 0.0, 0.8333, 0.4852], ["C", 0.0, 0.3333, 0.4852], ["Si", 0.1667, 0.6667, 0.443], ["Si", 0.3333, 0.0, 0.443], ["Si", 0.1667, 0.1667, 0.443], ["Si", 0.3333, 0.5, 0.443], ["Si", 0.5, 0.8333, 0.443], ["Si", 0.5, 0.3333, 0.443], ["Si", 0.6667, 0.6667, 0.443], ["Si", 0.8333, 0.0, 0.443], ["Si", 0.6667, 0.1667, 0.443], ["Si", 0.8333, 0.5, 0.443], ["Si", 0.0, 0.8333, 0.443], ["Si", 0.0, 0.3333, 0.443], ["C", 1.0, 0.5, 0.4291], ["C", 0.1667, 0.8333, 0.4291], ["C", 0.0, 0.0, 0.4291], ["C", 0.1667, 0.3333, 0.4291], ["C", 0.3333, 0.6667, 0.4291], ["C", 0.3333, 0.1667, 0.4291], ["C", 0.5, 0.5, 0.4291], ["C", 0.6667, 0.8333, 0.4291], ["C", 0.5, 1.0, 0.4291], ["C", 0.6667, 0.3333, 0.4291], ["C", 0.8333, 0.6667, 0.4291], ["C", 0.8333, 0.1667, 0.4291], ["Si", 1.0, 0.5, 0.3869], ["Si", 0.1667, 0.8333, 0.3869], ["Si", 0.0, 0.0, 0.3869], ["Si", 0.1667, 0.3333, 0.3869], ["Si", 0.3333, 0.6667, 0.3869], ["Si", 0.3333, 0.1667, 0.3869], ["Si", 0.5, 0.5, 0.3869], ["Si", 0.6667, 0.8333, 0.3869], ["Si", 0.5, 1.0, 0.3869], ["Si", 0.6667, 0.3333, 0.3869], ["Si", 0.8333, 0.6667, 0.3869], ["Si", 0.8333, 0.1667, 0.3869], ["C", 0.1667, 0.6667, 0.3728], ["C", 0.3333, 0.0, 0.3728], ["C", 0.1667, 0.1667, 0.3728], ["C", 0.3333, 0.5, 0.3728], ["C", 0.5, 0.8333, 0.3728], ["C", 0.5, 0.3333, 0.3728], ["C", 0.6667, 0.6667, 0.3728], ["C", 0.8333, 0.0, 0.3728], ["C", 0.6667, 0.1667, 0.3728], ["C", 0.8333, 0.5, 0.3728], ["C", 0.0, 0.8333, 0.3728], ["C", 0.0, 0.3333, 0.3728], ["H", 0.1667, 0.6667, 0.3489], ["H", 0.3333, 0.0, 0.3489], ["H", 0.1667, 0.1667, 0.3489], ["H", 0.3333, 0.5, 0.3489], ["H", 0.5, 0.8333, 0.3489], ["H", 0.5, 0.3333, 0.3489], ["H", 0.6667, 0.6667, 0.3489], ["H", 0.8333, 0.0, 0.3489], ["H", 0.6667, 0.1667, 0.3489], ["H", 0.8333, 0.5, 0.3489], ["H", 0.0, 0.8333, 0.3489], ["H", 0.0, 0.3333, 0.3489], ["Si", 0.9902, 0.4982, 0.998], ["Si", 0.167, 0.8304, 1.0], ["Si", 0.9965, 0.9943, 0.9996], ["Si", 0.1665, 0.3345, 0.9971], ["Si", 0.3285, 0.6638, 0.0011], ["Si", 0.3346, 0.1647, 0.9986], ["Si", 0.4978, 0.5023, 0.0014], ["Si", 0.6623, 0.8303, 0.0015], ["Si", 0.4972, 0.9969, 0.0004], ["Si", 0.6638, 0.3337, 0.9991], ["Si", 0.8322, 0.6659, 0.0014], ["Si", 0.827, 0.1589, 0.9999], ["C", 0.1603, 0.6613, 0.014], ["C", 0.3321, 0.9986, 0.0141], ["C", 0.1656, 0.1658, 0.0117], ["C", 0.3293, 0.4976, 0.0143], ["C", 0.4964, 0.8314, 0.015], ["C", 0.4978, 0.3334, 0.0134], ["C", 0.666, 0.6665, 0.015], ["C", 0.8315, 0.9964, 0.0146], ["C", 0.6633, 0.1662, 0.0136], ["C", 0.8281, 0.4976, 0.0145], ["C", 0.0006, 0.8312, 0.0143], ["C", 0.9964, 0.3313, 0.0114], ["Si", 0.165, 0.6653, 0.056], ["Si", 0.3331, 0.9998, 0.0561], ["Si", 0.1667, 0.1669, 0.055], ["Si", 0.332, 0.4991, 0.0562], ["Si", 0.4993, 0.8332, 0.0566], ["Si", 0.4997, 0.3332, 0.0559], ["Si", 0.6667, 0.6667, 0.0567], ["Si", 0.8333, 0.9995, 0.0563], ["Si", 0.6661, 0.1669, 0.0559], ["Si", 0.8325, 0.4994, 0.0562], ["Si", 0.0004, 0.8331, 0.0562], ["Si", 0.9998, 0.3334, 0.0549], ["C", 0.1667, 0.5, 0.0701], ["C", 0.3333, 0.8333, 0.0701], ["C", 0.1667, 1.0, 0.0701], ["C", 0.3333, 0.3333, 0.0701], ["C", 0.5, 0.6667, 0.0701], ["C", 0.5, 0.1667, 0.0701], ["C", 0.6667, 0.5, 0.0701], ["C", 0.8333, 0.8333, 0.0701], ["C", 0.6667, 1.0, 0.0701], ["C", 0.8333, 0.3333, 0.0701], ["C", 0.0, 0.6667, 0.0701], ["C", 0.0, 0.1667, 0.0701], ["Si", 0.1667, 0.5, 0.1124], ["Si", 0.3333, 0.8333, 0.1124], ["Si", 0.1667, 1.0, 0.1124], ["Si", 0.3333, 0.3333, 0.1124], ["Si", 0.5, 0.6667, 0.1124], ["Si", 0.5, 0.1667, 0.1124], ["Si", 0.6667, 0.5, 0.1124], ["Si", 0.8333, 0.8333, 0.1124], ["Si", 0.6667, 1.0, 0.1124], ["Si", 0.8333, 0.3333, 0.1124], ["Si", 0.0, 0.6667, 0.1124], ["Si", 0.0, 0.1667, 0.1124], ["C", 0.1667, 0.6667, 0.1265], ["C", 0.3333, 0.0, 0.1265], ["C", 0.1667, 0.1667, 0.1265], ["C", 0.3333, 0.5, 0.1265], ["C", 0.5, 0.8333, 0.1265], ["C", 0.5, 0.3333, 0.1265], ["C", 0.6667, 0.6667, 0.1265], ["C", 0.8333, 0.0, 0.1265], ["C", 0.6667, 0.1667, 0.1265], ["C", 0.8333, 0.5, 0.1265], ["C", 0.0, 0.8333, 0.1265], ["C", 0.0, 0.3333, 0.1265], ["Si", 0.1667, 0.6667, 0.1686], ["Si", 0.3333, 0.0, 0.1686], ["Si", 0.1667, 0.1667, 0.1686], ["Si", 0.3333, 0.5, 0.1686], ["Si", 0.5, 0.8333, 0.1686], ["Si", 0.5, 0.3333, 0.1686], ["Si", 0.6667, 0.6667, 0.1686], ["Si", 0.8333, 0.0, 0.1686], ["Si", 0.6667, 0.1667, 0.1686], ["Si", 0.8333, 0.5, 0.1686], ["Si", 0.0, 0.8333, 0.1686], ["Si", 0.0, 0.3333, 0.1686], ["C", 1.0, 0.5, 0.1825], ["C", 0.1667, 0.8333, 0.1825], ["C", 0.0, 0.0, 0.1825], ["C", 0.1667, 0.3333, 0.1825], ["C", 0.3333, 0.6667, 0.1825], ["C", 0.3333, 0.1667, 0.1825], ["C", 0.5, 0.5, 0.1825], ["C", 0.6667, 0.8333, 0.1825], ["C", 0.5, 1.0, 0.1825], ["C", 0.6667, 0.3333, 0.1825], ["C", 0.8333, 0.6667, 0.1825], ["C", 0.8333, 0.1667, 0.1825], ["Si", 1.0, 0.5, 0.2248], ["Si", 0.1667, 0.8333, 0.2248], ["Si", 0.0, 0.0, 0.2248], ["Si", 0.1667, 0.3333, 0.2248], ["Si", 0.3333, 0.6667, 0.2248], ["Si", 0.3333, 0.1667, 0.2248], ["Si", 0.5, 0.5, 0.2248], ["Si", 0.6667, 0.8333, 0.2248], ["Si", 0.5, 1.0, 0.2248], ["Si", 0.6667, 0.3333, 0.2248], ["Si", 0.8333, 0.6667, 0.2248], ["Si", 0.8333, 0.1667, 0.2248], ["C", 0.1667, 0.6667, 0.2389], ["C", 0.3333, 0.0, 0.2389], ["C", 0.1667, 0.1667, 0.2389], ["C", 0.3333, 0.5, 0.2389], ["C", 0.5, 0.8333, 0.2389], ["C", 0.5, 0.3333, 0.2389], ["C", 0.6667, 0.6667, 0.2389], ["C", 0.8333, 0.0, 0.2389], ["C", 0.6667, 0.1667, 0.2389], ["C", 0.8333, 0.5, 0.2389], ["C", 0.0, 0.8333, 0.2389], ["C", 0.0, 0.3333, 0.2389], ["H", 0.1667, 0.6667, 0.2627], ["H", 0.3333, 0.0, 0.2627], ["H", 0.1667, 0.1667, 0.2627], ["H", 0.3333, 0.5, 0.2627], ["H", 0.5, 0.8333, 0.2627], ["H", 0.5, 0.3333, 0.2627], ["H", 0.6667, 0.6667, 0.2627], ["H", 0.8333, 0.0, 0.2627], ["H", 0.6667, 0.1667, 0.2627], ["H", 0.8333, 0.5, 0.2627], ["H", 0.0, 0.8333, 0.2627], ["H", 0.0, 0.3333, 0.2627], ["O", 0.0268, 0.9635, 0.9038], ["O", 0.8012, 0.0456, 0.9056], ["Ta", 0.8186, 0.1047, 0.7753], ["Ta", 0.4419, 0.0681, 0.6798], ["O", 0.9743, 0.6813, 0.6941], ["Ta", 0.0416, 0.6178, 0.8746], ["O", 0.1806, 0.351, 0.9607], ["O", 0.7331, 0.9964, 0.8122], ["O", 0.3143, 0.41, 0.7078], ["O", 0.7537, 0.7925, 0.9187], ["O", 0.8939, 0.6626, 0.8575], ["O", 0.4475, 0.2179, 0.7062], ["O", 0.7315, 0.7145, 0.8052], ["O", 0.8375, 0.1878, 0.6519], ["Ti", 0.7635, 0.3477, 0.7537], ["O", 0.6804, 0.2028, 0.7867], ["O", 0.6891, 0.8411, 0.6479], ["O", 0.3031, 0.2737, 0.7524], ["O", 0.8046, 0.2028, 0.7411], ["O", 0.9849, 0.4916, 0.8397], ["O", 0.6099, 0.3728, 0.7547], ["Ta", 0.8105, 0.5071, 0.9346], ["O", 0.5033, 0.8148, 0.9214], ["Ta", 0.1407, 0.295, 0.7384], ["Ta", 0.3148, 0.804, 0.9359], ["O", 0.112, 0.0705, 0.851], ["O", 0.9332, 0.1995, 0.8627], ["O", 0.6494, 0.5238, 0.9209], ["Ta", 0.725, 0.5887, 0.8354], ["O", 0.4083, 0.1793, 0.8402], ["Ta", 0.5652, 0.6476, 0.9316], ["O", 0.3586, 0.1644, 0.9626], ["O", 0.3229, 0.6806, 0.6463], ["O", 0.7969, 0.1194, 0.9646], ["O", 0.6865, 0.3609, 0.649], ["Ta", 0.474, 0.379, 0.7279], ["Ti", 0.163, 0.3786, 0.9198], ["O", 0.9875, 0.5315, 0.6497], ["O", 0.6464, 0.8219, 0.965], ["O", 0.9526, 0.6837, 0.914], ["Ti", 0.8251, 0.2165, 0.6926], ["O", 0.1637, 0.4935, 0.8803], ["Ta", 0.344, 0.5554, 0.8625], ["Ta", 0.6317, 0.8054, 0.8248], ["O", 0.3006, 0.8947, 0.6956], ["O", 0.4633, 0.7654, 0.8534], ["Ta", 0.9461, 0.0332, 0.8743], ["O", 0.6511, 0.5065, 0.6987], ["Ta", 0.5755, 0.1828, 0.8235], ["O", 0.349, 0.9761, 0.9157], ["O", 0.8459, 0.4297, 0.8967], ["O", 0.3323, 0.38, 0.8504], ["Ti", 0.1476, 0.7145, 0.678], ["Ti", 0.9321, 0.8374, 0.9325], ["Ta", 0.6222, 0.7611, 0.7279], ["O", 0.1822, 0.8276, 0.9637], ["Ti", 0.8345, 0.8359, 0.6666], ["O", 0.7923, 0.8797, 0.8562], ["Ta", 0.0524, 0.4732, 0.8006], ["O", 0.2474, 0.5517, 0.8248], ["O", 0.9875, 0.9864, 0.6492], ["O", 0.1766, 0.6773, 0.9106], ["O", 0.5531, 0.5856, 0.7462], ["O", 0.6828, 0.9184, 0.7547], ["O", 0.9961, 0.1267, 0.7609], ["O", 0.627, 0.1019, 0.696], ["O", 0.4987, 0.9991, 0.6461], ["O", 0.6569, 0.4007, 0.8236], ["O", 0.3243, 0.6692, 0.9649], ["Ta", 0.2938, 0.2086, 0.8681], ["O", 0.9754, 0.3136, 0.9193], ["O", 0.6657, 0.3436, 0.9621], ["O", 0.9827, 0.9688, 0.9638], ["O", 0.8245, 0.3868, 0.7066], ["O", 0.1987, 0.7586, 0.8533], ["O", 0.4958, 0.9888, 0.9634], ["O", 0.4999, 0.5274, 0.9655], ["O", 0.4824, 0.7111, 0.6994], ["O", 0.6447, 0.1482, 0.9179], ["O", 0.5771, 0.6087, 0.8528], ["O", 0.1874, 0.5779, 0.6943], ["O", 0.0054, 0.2398, 0.706], ["Ta", 0.8157, 0.23, 0.8906], ["Ti", 0.4649, 0.1523, 0.9309], ["O", 0.8188, 0.6701, 0.6469], ["O", 0.424, 0.238, 0.9006], ["O", 0.3578, 0.1467, 0.6502], ["O", 0.676, 0.1824, 0.8563], ["Ti", 0.6679, 0.9902, 0.9374], ["Ta", 0.3239, 0.5384, 0.6747], ["Ta", 0.8037, 0.5119, 0.6782], ["O", 0.7961, 0.8293, 0.7065], ["O", 0.4377, 0.9819, 0.815], ["O", 0.9577, 0.5015, 0.9622], ["O", 0.1437, 0.4343, 0.7627], ["Ta", 0.3245, 0.7775, 0.8176], ["O", 0.1592, 0.829, 0.6459], ["O", 0.1712, 0.6962, 0.7919], ["O", 0.9461, 0.2709, 0.8014], ["O", 0.395, 0.5402, 0.9064], ["O", 0.477, 0.5288, 0.6492], ["O", 0.1679, 0.2394, 0.8987], ["O", 0.9052, 0.4819, 0.7762], ["O", 0.8322, 0.6662, 0.9645], ["O", 0.4776, 0.7561, 0.7978], ["O", 0.1874, 0.3768, 0.6497]]}, "structure_after_r2scan": {"lattice_angstrom": [[9.228, 5.328, 0.0], [-9.228, 5.328, 0.0], [0.0, 0.0, 44.805]], "sites_fractional": [["Si", 0.0003, 0.5076, 0.6122], ["Si", 0.167, 0.8339, 0.61], ["Si", 0.0007, 0.0011, 0.6118], ["Si", 0.1691, 0.3397, 0.613], ["Si", 0.3313, 0.6698, 0.6101], ["Si", 0.3399, 0.1632, 0.6145], ["Si", 0.4951, 0.5043, 0.613], ["Si", 0.6688, 0.8357, 0.6106], ["Si", 0.501, 0.0002, 0.6099], ["Si", 0.6691, 0.3383, 0.6117], ["Si", 0.8311, 0.6665, 0.6091], ["Si", 0.8346, 0.1709, 0.6132], ["C", 0.1658, 0.668, 0.5963], ["C", 0.3342, 0.0003, 0.5967], ["C", 0.1708, 0.1692, 0.6008], ["C", 0.3319, 0.5025, 0.5969], ["C", 0.502, 0.8341, 0.5972], ["C", 0.4996, 0.3363, 0.5996], ["C", 0.6644, 0.667, 0.5973], ["C", 0.8354, 0.0049, 0.5981], ["C", 0.6685, 0.1702, 0.5981], ["C", 0.8335, 0.5021, 0.5967], ["C", 0.9991, 0.8349, 0.5971], ["C", 0.0007, 0.3374, 0.5993], ["Si", 0.1662, 0.6663, 0.555], ["Si", 0.3334, 0.0003, 0.5553], ["Si", 0.1679, 0.1672, 0.5567], ["Si", 0.3328, 0.5001, 0.5554], ["Si", 0.5003, 0.833, 0.5552], ["Si", 0.4994, 0.3337, 0.5565], ["Si", 0.6655, 0.6661, 0.5553], ["Si", 0.8338, 0.0013, 0.5557], ["Si", 0.6674, 0.1676, 0.5557], ["Si", 0.8334, 0.5002, 0.5551], ["Si", 0.9998, 0.8336, 0.5552], ["Si", 0.0002, 0.3342, 0.5563], ["C", 0.1667, 0.5, 0.5415], ["C", 0.3333, 0.8333, 0.5415], ["C", 0.1667, 1.0, 0.5415], ["C", 0.3333, 0.3333, 0.5415], ["C", 0.5, 0.6667, 0.5415], ["C", 0.5, 0.1667, 0.5415], ["C", 0.6667, 0.5, 0.5415], ["C", 0.8333, 0.8333, 0.5415], ["C", 0.6667, 1.0, 0.5415], ["C", 0.8333, 0.3333, 0.5415], ["C", 0.0, 0.6667, 0.5415], ["C", 0.0, 0.1667, 0.5415], ["Si", 0.1667, 0.5, 0.4992], ["Si", 0.3333, 0.8333, 0.4992], ["Si", 0.1667, 1.0, 0.4992], ["Si", 0.3333, 0.3333, 0.4992], ["Si", 0.5, 0.6667, 0.4992], ["Si", 0.5, 0.1667, 0.4992], ["Si", 0.6667, 0.5, 0.4992], ["Si", 0.8333, 0.8333, 0.4992], ["Si", 0.6667, 1.0, 0.4992], ["Si", 0.8333, 0.3333, 0.4992], ["Si", 0.0, 0.6667, 0.4992], ["Si", 0.0, 0.1667, 0.4992], ["C", 0.1667, 0.6667, 0.4852], ["C", 0.3333, 0.0, 0.4852], ["C", 0.1667, 0.1667, 0.4852], ["C", 0.3333, 0.5, 0.4852], ["C", 0.5, 0.8333, 0.4852], ["C", 0.5, 0.3333, 0.4852], ["C", 0.6667, 0.6667, 0.4852], ["C", 0.8333, 0.0, 0.4852], ["C", 0.6667, 0.1667, 0.4852], ["C", 0.8333, 0.5, 0.4852], ["C", 0.0, 0.8333, 0.4852], ["C", 0.0, 0.3333, 0.4852], ["Si", 0.1667, 0.6667, 0.443], ["Si", 0.3333, 0.0, 0.443], ["Si", 0.1667, 0.1667, 0.443], ["Si", 0.3333, 0.5, 0.443], ["Si", 0.5, 0.8333, 0.443], ["Si", 0.5, 0.3333, 0.443], ["Si", 0.6667, 0.6667, 0.443], ["Si", 0.8333, 0.0, 0.443], ["Si", 0.6667, 0.1667, 0.443], ["Si", 0.8333, 0.5, 0.443], ["Si", 0.0, 0.8333, 0.443], ["Si", 0.0, 0.3333, 0.443], ["C", 1.0, 0.5, 0.4291], ["C", 0.1667, 0.8333, 0.4291], ["C", 0.0, 0.0, 0.4291], ["C", 0.1667, 0.3333, 0.4291], ["C", 0.3333, 0.6667, 0.4291], ["C", 0.3333, 0.1667, 0.4291], ["C", 0.5, 0.5, 0.4291], ["C", 0.6667, 0.8333, 0.4291], ["C", 0.5, 1.0, 0.4291], ["C", 0.6667, 0.3333, 0.4291], ["C", 0.8333, 0.6667, 0.4291], ["C", 0.8333, 0.1667, 0.4291], ["Si", 1.0, 0.5, 0.3869], ["Si", 0.1667, 0.8333, 0.3869], ["Si", 0.0, 0.0, 0.3869], ["Si", 0.1667, 0.3333, 0.3869], ["Si", 0.3333, 0.6667, 0.3869], ["Si", 0.3333, 0.1667, 0.3869], ["Si", 0.5, 0.5, 0.3869], ["Si", 0.6667, 0.8333, 0.3869], ["Si", 0.5, 1.0, 0.3869], ["Si", 0.6667, 0.3333, 0.3869], ["Si", 0.8333, 0.6667, 0.3869], ["Si", 0.8333, 0.1667, 0.3869], ["C", 0.1667, 0.6667, 0.3728], ["C", 0.3333, 0.0, 0.3728], ["C", 0.1667, 0.1667, 0.3728], ["C", 0.3333, 0.5, 0.3728], ["C", 0.5, 0.8333, 0.3728], ["C", 0.5, 0.3333, 0.3728], ["C", 0.6667, 0.6667, 0.3728], ["C", 0.8333, 0.0, 0.3728], ["C", 0.6667, 0.1667, 0.3728], ["C", 0.8333, 0.5, 0.3728], ["C", 0.0, 0.8333, 0.3728], ["C", 0.0, 0.3333, 0.3728], ["H", 0.1667, 0.6667, 0.3489], ["H", 0.3333, 0.0, 0.3489], ["H", 0.1667, 0.1667, 0.3489], ["H", 0.3333, 0.5, 0.3489], ["H", 0.5, 0.8333, 0.3489], ["H", 0.5, 0.3333, 0.3489], ["H", 0.6667, 0.6667, 0.3489], ["H", 0.8333, 0.0, 0.3489], ["H", 0.6667, 0.1667, 0.3489], ["H", 0.8333, 0.5, 0.3489], ["H", 0.0, 0.8333, 0.3489], ["H", 0.0, 0.3333, 0.3489], ["Si", 0.9954, 0.4967, 1.0], ["Si", 0.1644, 0.8289, 0.9994], ["Si", 0.0005, 0.9952, 0.9997], ["Si", 0.1679, 0.3321, 0.9993], ["Si", 0.3305, 0.6645, 0.0011], ["Si", 0.3358, 0.1641, 0.9996], ["Si", 0.5003, 0.5021, 0.9997], ["Si", 0.6671, 0.8301, 0.0003], ["Si", 0.4979, 0.9962, 0.0012], ["Si", 0.6656, 0.3312, 0.9999], ["Si", 0.8326, 0.6636, 0.0007], ["Si", 0.8288, 0.1596, 0.0008], ["C", 0.1631, 0.663, 0.014], ["C", 0.3309, 0.9955, 0.0139], ["C", 0.1674, 0.1644, 0.0128], ["C", 0.3328, 0.4988, 0.0139], ["C", 0.5004, 0.8309, 0.0142], ["C", 0.4999, 0.3338, 0.0133], ["C", 0.6675, 0.6655, 0.0142], ["C", 0.8343, 0.9961, 0.0141], ["C", 0.664, 0.1647, 0.0143], ["C", 0.8306, 0.4971, 0.0144], ["C", 0.9997, 0.8295, 0.0141], ["C", 0.9983, 0.33, 0.0127], ["Si", 0.1656, 0.6661, 0.0561], ["Si", 0.3325, 0.9989, 0.0561], ["Si", 0.1668, 0.1662, 0.0556], ["Si", 0.3333, 0.4997, 0.0561], ["Si", 0.5003, 0.8329, 0.0563], ["Si", 0.5, 0.3337, 0.0558], ["Si", 0.6669, 0.6666, 0.0563], ["Si", 0.8336, 0.999, 0.0562], ["Si", 0.666, 0.1665, 0.0563], ["Si", 0.8326, 0.4995, 0.0563], ["Si", 0.0001, 0.8325, 0.0562], ["Si", 0.9997, 0.3328, 0.0557], ["C", 0.1667, 0.5, 0.0701], ["C", 0.3333, 0.8333, 0.0701], ["C", 0.1667, 1.0, 0.0701], ["C", 0.3333, 0.3333, 0.0701], ["C", 0.5, 0.6667, 0.0701], ["C", 0.5, 0.1667, 0.0701], ["C", 0.6667, 0.5, 0.0701], ["C", 0.8333, 0.8333, 0.0701], ["C", 0.6667, 1.0, 0.0701], ["C", 0.8333, 0.3333, 0.0701], ["C", 0.0, 0.6667, 0.0701], ["C", 0.0, 0.1667, 0.0701], ["Si", 0.1667, 0.5, 0.1124], ["Si", 0.3333, 0.8333, 0.1124], ["Si", 0.1667, 1.0, 0.1124], ["Si", 0.3333, 0.3333, 0.1124], ["Si", 0.5, 0.6667, 0.1124], ["Si", 0.5, 0.1667, 0.1124], ["Si", 0.6667, 0.5, 0.1124], ["Si", 0.8333, 0.8333, 0.1124], ["Si", 0.6667, 1.0, 0.1124], ["Si", 0.8333, 0.3333, 0.1124], ["Si", 0.0, 0.6667, 0.1124], ["Si", 0.0, 0.1667, 0.1124], ["C", 0.1667, 0.6667, 0.1265], ["C", 0.3333, 0.0, 0.1265], ["C", 0.1667, 0.1667, 0.1265], ["C", 0.3333, 0.5, 0.1265], ["C", 0.5, 0.8333, 0.1265], ["C", 0.5, 0.3333, 0.1265], ["C", 0.6667, 0.6667, 0.1265], ["C", 0.8333, 0.0, 0.1265], ["C", 0.6667, 0.1667, 0.1265], ["C", 0.8333, 0.5, 0.1265], ["C", 0.0, 0.8333, 0.1265], ["C", 0.0, 0.3333, 0.1265], ["Si", 0.1667, 0.6667, 0.1686], ["Si", 0.3333, 0.0, 0.1686], ["Si", 0.1667, 0.1667, 0.1686], ["Si", 0.3333, 0.5, 0.1686], ["Si", 0.5, 0.8333, 0.1686], ["Si", 0.5, 0.3333, 0.1686], ["Si", 0.6667, 0.6667, 0.1686], ["Si", 0.8333, 0.0, 0.1686], ["Si", 0.6667, 0.1667, 0.1686], ["Si", 0.8333, 0.5, 0.1686], ["Si", 0.0, 0.8333, 0.1686], ["Si", 0.0, 0.3333, 0.1686], ["C", 1.0, 0.5, 0.1825], ["C", 0.1667, 0.8333, 0.1825], ["C", 0.0, 0.0, 0.1825], ["C", 0.1667, 0.3333, 0.1825], ["C", 0.3333, 0.6667, 0.1825], ["C", 0.3333, 0.1667, 0.1825], ["C", 0.5, 0.5, 0.1825], ["C", 0.6667, 0.8333, 0.1825], ["C", 0.5, 1.0, 0.1825], ["C", 0.6667, 0.3333, 0.1825], ["C", 0.8333, 0.6667, 0.1825], ["C", 0.8333, 0.1667, 0.1825], ["Si", 1.0, 0.5, 0.2248], ["Si", 0.1667, 0.8333, 0.2248], ["Si", 0.0, 0.0, 0.2248], ["Si", 0.1667, 0.3333, 0.2248], ["Si", 0.3333, 0.6667, 0.2248], ["Si", 0.3333, 0.1667, 0.2248], ["Si", 0.5, 0.5, 0.2248], ["Si", 0.6667, 0.8333, 0.2248], ["Si", 0.5, 1.0, 0.2248], ["Si", 0.6667, 0.3333, 0.2248], ["Si", 0.8333, 0.6667, 0.2248], ["Si", 0.8333, 0.1667, 0.2248], ["C", 0.1667, 0.6667, 0.2389], ["C", 0.3333, 0.0, 0.2389], ["C", 0.1667, 0.1667, 0.2389], ["C", 0.3333, 0.5, 0.2389], ["C", 0.5, 0.8333, 0.2389], ["C", 0.5, 0.3333, 0.2389], ["C", 0.6667, 0.6667, 0.2389], ["C", 0.8333, 0.0, 0.2389], ["C", 0.6667, 0.1667, 0.2389], ["C", 0.8333, 0.5, 0.2389], ["C", 0.0, 0.8333, 0.2389], ["C", 0.0, 0.3333, 0.2389], ["H", 0.1667, 0.6667, 0.2627], ["H", 0.3333, 0.0, 0.2627], ["H", 0.1667, 0.1667, 0.2627], ["H", 0.3333, 0.5, 0.2627], ["H", 0.5, 0.8333, 0.2627], ["H", 0.5, 0.3333, 0.2627], ["H", 0.6667, 0.6667, 0.2627], ["H", 0.8333, 0.0, 0.2627], ["H", 0.6667, 0.1667, 0.2627], ["H", 0.8333, 0.5, 0.2627], ["H", 0.0, 0.8333, 0.2627], ["H", 0.0, 0.3333, 0.2627], ["O", 0.0854, 0.941, 0.9034], ["O", 0.7965, 0.028, 0.9096], ["Ta", 0.8106, 0.0842, 0.7745], ["Ta", 0.4464, 0.0611, 0.6796], ["O", 0.981, 0.674, 0.6936], ["Ta", 0.0399, 0.6045, 0.8758], ["O", 0.1798, 0.3392, 0.9631], ["O", 0.7516, 0.9513, 0.808], ["O", 0.3162, 0.4025, 0.7087], ["O", 0.8239, 0.8098, 0.9164], ["O", 0.8862, 0.621, 0.8534], ["O", 0.447, 0.2084, 0.7065], ["O", 0.7592, 0.6872, 0.8008], ["O", 0.8397, 0.1755, 0.6502], ["Ti", 0.7296, 0.3137, 0.7747], ["O", 0.643, 0.1324, 0.7924], ["O", 0.6893, 0.8352, 0.6475], ["O", 0.3004, 0.2588, 0.7522], ["O", 0.814, 0.2419, 0.7506], ["O", 0.0012, 0.4406, 0.8519], ["O", 0.6046, 0.3543, 0.7572], ["Ta", 0.8294, 0.482, 0.935], ["O", 0.5024, 0.8332, 0.9198], ["Ta", 0.1409, 0.2821, 0.7404], ["Ta", 0.3213, 0.7958, 0.9334], ["O", 0.0769, 0.0287, 0.8541], ["O", 0.9132, 0.1403, 0.8649], ["O", 0.6757, 0.5074, 0.9202], ["Ta", 0.7474, 0.5358, 0.824], ["O", 0.3702, 0.0892, 0.8519], ["Ta", 0.6361, 0.652, 0.9317], ["O", 0.3572, 0.1612, 0.9637], ["O", 0.3187, 0.6704, 0.6466], ["O", 0.8003, 0.1281, 0.9653], ["O", 0.6884, 0.3572, 0.648], ["Ta", 0.4796, 0.3704, 0.7278], ["Ti", 0.1483, 0.3365, 0.9231], ["O", 0.9931, 0.5326, 0.6483], ["O", 0.6657, 0.8263, 0.9629], ["O", 0.9648, 0.661, 0.9145], ["Ti", 0.8297, 0.2015, 0.6902], ["O", 0.2501, 0.4673, 0.8928], ["Ta", 0.3918, 0.5171, 0.8639], ["Ta", 0.6479, 0.7626, 0.8221], ["O", 0.3072, 0.8866, 0.695], ["O", 0.4747, 0.7254, 0.8503], ["Ta", 0.9188, 0.973, 0.882], ["O", 0.655, 0.4866, 0.7], ["Ta", 0.5359, 0.1274, 0.8295], ["O", 0.3446, 0.9719, 0.9171], ["O", 0.8399, 0.4087, 0.8962], ["O", 0.3248, 0.3162, 0.8565], ["Ti", 0.1526, 0.7073, 0.6769], ["Ti", 0.0039, 0.8427, 0.9367], ["Ta", 0.6201, 0.753, 0.7266], ["O", 0.1594, 0.8222, 0.9618], ["Ti", 0.8334, 0.8292, 0.6661], ["O", 0.7732, 0.8374, 0.858], ["Ta", 0.0616, 0.4373, 0.8093], ["O", 0.2502, 0.5014, 0.8298], ["O", 0.9855, 0.9801, 0.6489], ["O", 0.1879, 0.6572, 0.9078], ["O", 0.5581, 0.5783, 0.7452], ["O", 0.6754, 0.9245, 0.7496], ["O", 0.9884, 0.11, 0.7614], ["O", 0.632, 0.0961, 0.6966], ["O", 0.5032, 0.9941, 0.6459], ["O", 0.6053, 0.3279, 0.8192], ["O", 0.3213, 0.6729, 0.9649], ["Ta", 0.2542, 0.1386, 0.8762], ["O", 0.9725, 0.3072, 0.9185], ["O", 0.6722, 0.3345, 0.9626], ["O", 0.0035, 0.9751, 0.9634], ["O", 0.8531, 0.3764, 0.6981], ["O", 0.1954, 0.7227, 0.852], ["O", 0.4953, 0.9887, 0.9641], ["O", 0.5123, 0.5284, 0.9634], ["O", 0.4847, 0.7002, 0.6977], ["O", 0.6473, 0.1447, 0.9177], ["O", 0.5834, 0.5537, 0.8417], ["O", 0.1884, 0.5674, 0.6944], ["O", 0.0001, 0.22, 0.7086], ["Ta", 0.816, 0.2072, 0.8897], ["Ti", 0.4666, 0.1497, 0.9332], ["O", 0.8196, 0.6646, 0.6469], ["O", 0.414, 0.2341, 0.9059], ["O", 0.3623, 0.1418, 0.6502], ["O", 0.6676, 0.1505, 0.8576], ["Ti", 0.6627, 0.9934, 0.94], ["Ta", 0.3195, 0.5236, 0.6744], ["Ta", 0.812, 0.5028, 0.6776], ["O", 0.7956, 0.8186, 0.7062], ["O", 0.4185, 0.929, 0.8156], ["O", 0.9724, 0.4953, 0.9635], ["O", 0.1356, 0.4041, 0.769], ["Ta", 0.3353, 0.7301, 0.8184], ["O", 0.1624, 0.8264, 0.6458], ["O", 0.1686, 0.6394, 0.7948], ["O", 0.9251, 0.2449, 0.8047], ["O", 0.5205, 0.6038, 0.8985], ["O", 0.4753, 0.5208, 0.6489], ["O", 0.1272, 0.1813, 0.9037], ["O", 0.8685, 0.4714, 0.7994], ["O", 0.832, 0.6602, 0.9632], ["O", 0.4866, 0.7184, 0.7959], ["O", 0.1836, 0.3659, 0.6495]]}, "definitions": "The barrier for holes is the channel's valence edge less the insulator's, and that for electrons is the insulator's conduction edge less the channel's. By our own rule, the glass's valence edge passes over one filled level for every 20 anions, which in oxides usually puts it 0.2 to 0.7 eV under the highest, and with nitrogen can put it further. Its conduction edge passes over up to as many empty levels that are spread over fewer than ten atoms.", "run_times": ["r²SCAN and HSE06 on the channel's crystal (8 atoms): 8 s on 16 vCPUs (Intel Xeon).", "melt, quench and vibrations of the glass with PET-MAD, 6 runs (97 atoms): 1,392 to 2,177 s each on 4 vCPUs (AMD EPYC).", "r²SCAN relaxation of the glass in the DFT code, 6 runs (97 atoms): 193 to 1,051 s each on 16 vCPUs (AMD EPYC, Intel Xeon).", "levels of the glass in the DFT code, once with HSE06 and twice with dielectric-dependent PBE0, 6 runs (97 atoms): 262 to 552 s each on 16 vCPUs (AMD EPYC, Intel Xeon).", "melt and quench of the insulator on the channel with PET-MAD, 10 runs (274 atoms): 732 to 4,322 s each on 16 vCPUs (AMD EPYC, Intel Xeon).", "r²SCAN relaxation of the stack in the DFT code, 10 runs (370 atoms): 212 to 464 s each on 16 vCPUs (AMD EPYC)."]}